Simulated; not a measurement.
{"formula": "ScZr2Al", "space_group": "Cmcm", "property": "electric field gradients and quadrupole couplings", "method": {"name": "r²SCAN", "program": "dft", "known_error": "In our tests on 74 crystals, 83 quadrupole couplings of various elements lay typically 10% from the measured ones, and within 25% four times in five, though small ones can be far off."}, "notes": ["The gradients are for atoms at rest. Vzz is the tensor's principal value of largest size. A coupling is the size of eQVzz/h, for the isotope's tabulated quadrupole moment Q (Stone, IAEA, INDC(NDS)-0833, 2021)."], "caution": "Some of these results are doubtful; see the notes after them.", "values": {"sites": {"Sc": {"Vzz_1e21_V_per_m2": -0.24, "asymmetry": 0.4, "isotope": "45Sc", "quadrupole_coupling_size_MHz": 1.28, "highest_NQR_line_MHz": 0.27}, "Zr": {"Vzz_1e21_V_per_m2": 2.16, "asymmetry": 0.56, "isotope": "91Zr", "quadrupole_coupling_size_MHz": 9.17, "highest_NQR_line_MHz": 2.61}, "Al": {"Vzz_1e21_V_per_m2": 0.16, "asymmetry": 0.77, "Vzz_axis": "along a (towards a neighbouring Sc)", "isotope": "27Al", "quadrupole_coupling_size_MHz": 0.554, "highest_NQR_line_MHz": 0.152}}}, "structure": {"cell": {"a": 6.217, "b": 10.737, "c": 5.065}, "sites": [["Sc", "4c", 0, 0.1694, 0.25], ["Zr", "8g", 0.2395, 0.4129, 0.25], ["Al", "4c", 0, 0.6671, 0.25]], "relaxed_in": "r²SCAN", "starting_structure": "a calculated one from the Open Quantum Materials Database"}, "ground_state": {"method": "r²SCAN", "program": "dft", "energy_above_hull_meV_per_atom": 40, "magnetic_order": "none"}, "notes_on_the_results": {"notes": ["By Löwdin's projections, Al's p orbital along the axis of Vzz holds 0.89 electrons, and the two across it 0.88 each on average. These counts move charge from anions to cations, so they compare only between sites with like neighbours, and to about 0.03 electron. In our tests an imbalance of under 0.2 electron followed the gradient poorly.", "At Sc and Zr, a coarser mesh of k-points may change the gradient by up to a quarter, or by 0.04 × 10²¹ V/m² where it is small.", "The remaining notes are on the crystal's structure and ground state.", "Another structure of this formula, one from Alexandria in space group P4/mmm, lies 9 meV per atom below the crystal."]}, "run_times": {"this_property": ["r²SCAN single point with electric field gradients, 2 runs (8 atoms): 8 s (1,100 k-points) and 25 s (2,400 k-points) on 16 vCPUs (Intel Xeon).", "r²SCAN single point (8 atoms, 576 k-points): 31 s on 4 vCPUs (Intel Xeon).", "Together these used 11 vCPU-minutes."]}}